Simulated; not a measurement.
{"formula": "Y3Sn2", "space_group": "P4/mbm", "property": "relaxed structure and formation energy", "method": {"name": "r²SCAN", "program": "dft", "known_error": "On alloys and other crystals with few anions or none in our tests, it missed measured formation enthalpies by 0.05 eV per atom and volumes by 1.5% on average. Its competing phases and elements may have used any of our builds. Put on one zero, their energies agreed within 0.13 meV per atom in nine of ten, but about one magnetic run in fifty ended in another state."}, "notes": ["A learned potential took the relaxation's first steps, and DFT finished it. No distortion of lower symmetry was looked for, except any that an order of spins or orbitals brings, so the crystal may be unstable against one.", "The values with spin–orbit coupling rest on a further run, with no atom moved and the spins started along c. All the others leave it out.", "The hull is built from a list of measured and predicted phases of these elements, in the same method. Most of those were relaxed by a learned potential and then loosely by DFT, which in a few left the potential's cell as it was.", "In our tests the cohesive energies of 22 transition metals missed by 0.4 eV per atom on average, and a compound carries its elements' errors in proportion.", "The states at the Fermi level are averaged over about 0.1 eV.", "A label such as Y1 counts that element's sites, in the structure's order.", "The formation energy is relative to hcp Y (ferromagnetic in r²SCAN, unlike the real metal; the moments lower that metal by about 40 meV per Y atom) and grey Sn.", "Our list of phases has no other structure of this formula, so none was compared.", "r²SCAN puts grey tin, the reference for Sn, about 0.1 eV per atom too far below white tin, the metal (against the real difference in Mehl et al., arXiv:2010.07168). So a metal's formation energy can be about 0.1 eV too high for each Sn atom, as our fit to measured intermetallics also finds, with a wide scatter. That changes its energy above the hull only where elemental Sn is a competing phase."], "caution": "Some of these results are doubtful; see the notes after them.", "values": {"formation_energy_eV_per_atom": -0.797, "energy_above_hull_meV_per_atom": 79, "cohesive_energy_eV_per_atom": 4.57, "band_gap_eV": 0.0, "states_at_fermi_level_per_eV_per_atom": 0.78, "unenhanced_sommerfeld_coefficient_mJ_per_K2_per_mol_of_atoms": 1.85, "density_g_per_cm3": 5.86, "volume_Å3_per_atom": 28.55, "magnetic_order": "antiferromagnetic", "kind_of_order_is_decided_in_this_method": true, "net_moment_μB_per_formula_unit": 0.0, "formation_energy_with_spin_orbit_eV_per_atom": -0.799, "band_gap_with_spin_orbit_eV": 0.0, "dimensions_of_bonding": 3, "is_polar": false, "nearest_neighbours_Å": {"Sn–Sn": 3.01, "Y–Sn": 3.14}, "neighbours": {"Y1": "4 Sn at 3.14 Å and 8 Y at 3.72 Å", "Y2": "6 Sn (2 at 3.16 and 4 at 3.29 Å) and 4 Y at 3.72 Å", "Sn": "1 Sn at 3.01 Å and 8 Y (2 at 3.14, 2 at 3.16 and 4 at 3.29 Å)"}, "lowest_mixture_of_other_formulas": [{"formula": "Y5Sn3", "space_group": "P6_3/mcm", "share_of_atoms": 0.533, "formation_energy_eV_per_atom": -0.866, "structure_is_from": "the Materials Project"}, {"formula": "Y4Sn3", "space_group": "I-43d", "share_of_atoms": 0.467, "formation_energy_eV_per_atom": -0.887, "structure_is_by_analogy": true}], "energy_above_that_mixture_meV_per_atom": 79}, "structure": {"cell": {"a": 8.036, "c": 4.421}, "sites": [["Y", "2a", 0, 0, 0], ["Y", "4h", 0.1692, 0.6692, 0.5], ["Sn", "4g", 0.3677, 0.8677, 0]], "relaxed_in": "r²SCAN", "before_relaxation": {"source": "a calculated one from the Alexandria database", "space_group": "P4/mbm", "cell": {"a": 8.072, "c": 4.38}, "sites": [["Y", "2a", 0, 0, 0], ["Y", "4h", 0.1694, 0.6694, 0.5], ["Sn", "4g", 0.3675, 0.8675, 0]]}}, "notes_on_the_results": {"notes": ["Only some starts reach its moments, and DFT often gives such a metal moments that the real one lacks, so this one's may not be real.", "Its states at the Fermi level have no value with spin–orbit coupling, since the ground state and the further runs with it and without it don't all have the same net moment, which may or may not be the coupling's doing."]}, "run_times": {"relaxation_and_ground_state": ["The learned potential PET-MAD, first guess at the structure, which DFT may not use (10 atoms): 13 s on 4 vCPUs (AMD EPYC).", "r²SCAN single point, 8 runs (10 atoms): from 10 s (160 k-points, light settings) to 44 s (160 k-points, spin-polarised, light settings) on 4 vCPUs, summing to 2.3 min.", "r²SCAN single point, 6 runs (spin-polarised): from 15 s (10 atoms, 300 k-points) to 40 s (10 atoms, 160 k-points, light settings) on 16 vCPUs (AMD EPYC), summing to 2.5 min.", "r²SCAN relaxation, 3 runs (10 atoms, spin-polarised, 4 steps): from 19 s (160 k-points) to 2.1 min (300 k-points) on 16 vCPUs (AMD EPYC), summing to 3.8 min.", "r²SCAN single point with band energies (10 atoms, 300 k-points, bands at 170 k-points, spin-polarised): 65 s on 16 vCPUs (AMD EPYC).", "r²SCAN single point with density of states (10 atoms, 72 k-points, 576-point k-mesh for the density of states, spin-polarised): 46 s on 16 vCPUs (AMD EPYC).", "r²SCAN+SOC single point with density of states (10 atoms, 72 k-points, 576-point k-mesh for the density of states): 2.3 min on 16 vCPUs (AMD EPYC).", "Together these used 3.0 vCPU-hours."]}}